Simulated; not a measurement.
{"formula": "GaAsO4", "space_group": "I4_1md", "property": "spin–orbit splittings at the band edges", "method": {"name": "r²SCAN with spin–orbit coupling", "program": "dft", "known_error": "In our tests on 11 semiconductors with no atom heavier than tellurium, r²SCAN's split-off energies were typically 5% under the measured ones (in Carrier and Wei, arXiv:cond-mat/0403409), while its gaps are usually too narrow, and its spin splittings have had only one test against measurement (Sakano et al., arXiv:1205.3005)."}, "notes": ["The bands, and so the gap, were made self-consistent with spin–orbit coupling, with no atom moved.", "The remaining notes are on the crystal's structure and ground state.", "The gap in r²SCAN is typically 20 to 30% too narrow, by our tests."], "caution": "The crystal's structure or ground state is in some doubt; see the notes after the results.", "values": {"r²SCAN_gap_without_the_coupling_eV": 1.17, "r²SCAN_gap_with_the_coupling_eV": 1.17, "valence_top_at": "Γ", "conduction_bottom_at": "Γ", "valence_spin_splitting_meV": 0, "valence_spin_splitting_coefficient_α_eV_Å": "under 0.05", "conduction_spin_splitting_meV": 0, "conduction_spin_splitting_coefficient_α_eV_Å": "under 0.05"}, "structure": {"cell": {"a": 6.282, "c": 5.801}, "sites": [["Ga", "4a", 0, 0, 0], ["As", "4a", 0, 0, 0.4821], ["O", "8b", 0, 0.1904, 0.7291], ["O", "8b", 0, 0.1931, 0.2603]], "relaxed_in": "r²SCAN", "starting_structure": "a calculated one from the Open Quantum Materials Database"}, "ground_state": {"method": "r²SCAN", "program": "dft", "energy_above_hull_meV_per_atom": 54, "magnetic_order": "none"}, "notes_on_the_results": {"notes": ["Without the coupling, neither edge is a threefold level that lies clear of the other bands, so no split-off energy is given.", "Spins at the valence edge: the band's two branches lie within 1 meV of each other. Near Γ they have no splitting that is linear in k, or one with a coefficient under 0.05 eV Å.", "Spins at the conduction edge: the band's two branches lie within 1 meV of each other. Near Γ they have no splitting that is linear in k, or one with a coefficient under 0.05 eV Å. The fit gives about 0.031, which is too small to be resolved here.", "The remaining notes are on the crystal's structure and ground state.", "The crystal lies 54 meV per atom above another structure of this formula, a measured one (COD 1518033) in space group P3_121."]}, "run_times": {"this_property": ["r²SCAN+SOC single point with band energies (12 atoms, 72 k-points, with a search for the band edges over many further k-points): 15 s on 16 vCPUs (Intel Xeon)."]}}